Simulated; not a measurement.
{"formula": "AgInS2", "space_group": "Pna2_1", "property": "point defect", "of": {"defect": "In on Ag's site"}, "method": {"name": "HSE06 supercell at one k-point, with the atoms held where r²SCAN left them after a search in PBEsol, and corrected for its size", "program": "VASP 6.6.1, with our DFT code for the band gap and the permittivities, and pydefect 0.10.1 for the correction", "known_error": "This sort of defect wasn't checked systematically, but donors' levels deeper than 0.1 eV were 0.3 eV from measured ones on average, and anion vacancies' 0.5 eV."}, "notes": ["Charges from +2 to 0 were calculated, in a supercell of 48 atoms whose images lie 9.8 Å apart. There, at one mean-value k-point, away from Γ, VASP relaxed ten defect structures with PBEsol, and then, with r²SCAN, the best at each charge that the defect held. A relaxation stops, often at its first step in the second functional, once it is predicted to gain under 4 meV more in the first or 8 meV in the second, and that gain is counted. One that runs out of steps may have up to 50 meV left. The size correction (after Kumagai and Oba) uses a static permittivity of 9.1 to 9.7 by axis.", "The remaining notes are on the crystal's structure and ground state.", "r²SCAN puts Cu's and Ag's filled d levels too high, so such a compound's gap is typically 0.6 to 1.1 eV too narrow, and can close."], "caution": "Some of these results are doubtful; see the notes after them.", "values": {"host_band_gap_eV": 1.6, "stable_charges": null, "transition_levels": [{"charges": "+2/0", "above_valence_band_eV": null, "below_conduction_band_eV": null}]}, "structure": {"cell": {"a": 7.049, "b": 8.297, "c": 6.744}, "sites": [["Ag", "4a", 0.0883, 0.124, 0], ["In", "4a", 0.0771, 0.6258, -0.0046], ["S", "4a", 0.0719, 0.6217, 0.3637], ["S", "4a", 0.0892, 0.1285, 0.3786]], "relaxed_in": "r²SCAN", "starting_structure": "a measured one from the Crystallography Open Database"}, "ground_state": {"method": "r²SCAN", "program": "our DFT code", "energy_above_hull_meV_per_atom": 0, "magnetic_order": "none"}, "notes_on_the_results": {"notes": ["VASP then ran HSE06 on four of the defect's structures and on the perfect cell, with the atoms held. Those are the states that were stable in r²SCAN or might become so, and the hybrid hasn't tested any other charge. The valence-band top is the perfect cell's highest level, moved by r²SCAN's step from its k-point to the true top, and the gap of 1.6 eV is HSE06's by our DFT code.", "As the Fermi level rises through the gap, the defect's charge seems to go from +2 to 0. (+2/0) isn't settled: at a charge of +1, the study in r²SCAN, with self-interaction taken out, traps its electron, and the hybrid binds it less than that study does, and by under 0.6 eV if at all, on a structure from that study. Whatever that state's energy, the charges +2 and 0 cross 1.49 eV above the valence-band top and 0.12 eV below the conduction-band bottom. The charge of 0 may not be stable at all, since the state at a charge of +1 may lie lower. No negative state was found to be stable in the gap.", "Counting from the valence-band top, the study from r²SCAN's energies, in the same gap, has (+2/+1) at 1.29 eV; (+1/0) unsettled at 1.59 eV. That study's energy at a charge of +1 isn't plain r²SCAN's, whose self-interaction tends to spread a carrier. The trapped electron's energy is taken from its orbital, as calculated in the same structure without that carrier. Not all of that study's levels are settled.", "At a charge of +2, it has 4 S at 2.49 Å, where Ag had 4 S at 2.56 Å. At a charge of 0, it has 4 S at 2.82 to 3.16 Å and 1 In at 3.44 Å, where Ag had 4 S at 2.56 Å, and lies 0.6 Å off the site, and one S atom has moved 1.1 Å away from the defect's site.", "With self-interaction taken out, the study in r²SCAN traps an electron 0.32 eV from the conduction-band bottom, at a charge of +1. Methods can differ by half an eV or more on such a carrier, even on one structure.", "No run was made at a negative charge, since the search stops where PBEsol shows no level of the defect's own for more electrons, so such a state isn't ruled out.", "These further numbers aren't settled. A state at a charge of +1 isn't counted, since a carrier is bound less than in r²SCAN with its self-interaction taken out. If it is counted, then by HSE06's own states, at +2, +1 and 0, the metastable (+2/+1) lies 0.09 eV below the conduction-band bottom.", "Places off the site weren't searched at a charge of +2, and so small an ion may lie lower at one. Only the nearest neighbours are listed, so longer bonds may be left out.", "Another form of this crystal is 1 meV per atom lower, so this one may be unstable to a distortion that this supercell can't hold."]}, "run_times": {"this_property": ["Our DFT code, r²SCAN single point (16 atoms, 36 k-points): 14 s on 4 vCPUs (AMD EPYC).", "Our DFT code, HSE06 single point (16 atoms, 54 k-points): 3.7 min on 16 vCPUs (AMD EPYC).", "Our DFT code, r²SCAN single point with band energies (16 atoms, 54 k-points, bands at 4 k-points): 22 s on 4 vCPUs (AMD EPYC).", "Our DFT code, r²SCAN DFPT Γ-point phonons, permittivity and Born charges with their ground state (16 atoms, 72 k-points, 294-point k-mesh for the density and further k-points of its own for the field's response): 3.9 min on 16 vCPUs (AMD EPYC).", "pydefect, finite-size charge corrections, 15 runs: 2 to 3 s each on 4 vCPUs, summing to 33 s.", "Its runs, timed or not, include those on the perfect crystal, and the semilocal search for the defect's structures."]}}